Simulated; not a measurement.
{"formula": "Ba2Au3Sb", "space_group": "Fmmm", "property": "electric field gradients and quadrupole couplings", "method": {"name": "r²SCAN", "program": "dft", "known_error": "These runs use's own PAW data, which differ from the ground state's."}, "notes": ["The gradients are for atoms at rest. Vzz is the tensor's principal value of largest size. A coupling is the size of eQVzz/h, for the isotope's tabulated quadrupole moment Q (Stone, IAEA, INDC(NDS)-0833, 2021). A site's number counts its element's sites in the structure's order.", "Spin–orbit coupling is left out, which can move the gradients at and beside Au and Sb. In our tests it moved some heavy elements' by next to nothing, and Bi's in Bi₂Se₃ by over half."], "caution": "Some of these results are doubtful; see the notes after them.", "values": {"sites": {"Ba1": {"Vzz_1e21_V_per_m2": 4.49, "asymmetry": 0.47, "isotope": "137Ba", "quadrupole_coupling_size_MHz": 25.6, "highest_NQR_line_MHz": 13.3}, "Ba2": {"Vzz_1e21_V_per_m2": 6.73, "asymmetry": 0.54, "isotope": "137Ba", "quadrupole_coupling_size_MHz": 38.4, "highest_NQR_line_MHz": 20.1}, "Au1": {"Vzz_1e21_V_per_m2": 36.6, "asymmetry": 0.44, "Vzz_axis": "along a", "isotope": "197Au", "quadrupole_coupling_size_MHz": 484, "highest_NQR_line_MHz": 250}, "Au2": {"Vzz_1e21_V_per_m2": 40.3, "asymmetry": 0.43, "Vzz_axis": "along a", "isotope": "197Au", "quadrupole_coupling_size_MHz": 533, "highest_NQR_line_MHz": 275}, "Sb": {"Vzz_1e21_V_per_m2": -22.6, "asymmetry": 0.03, "isotope": "121Sb", "quadrupole_coupling_size_MHz": 296, "highest_NQR_line_MHz": 88.9}}}, "structure": {"cell": {"a": 8.882, "b": 9.66, "c": 16.786}, "sites": [["Ba", "8f", 0.25, 0.25, 0.25], ["Ba", "8g", 0.2366, 0, 0], ["Au", "8i", 0, 0, 0.167], ["Au", "16m", 0, 0.2499, 0.4171], ["Sb", "8i", 0, 0, 0.3351]], "relaxed_in": "r²SCAN", "starting_structure": "a calculated one from the Alexandria database"}, "ground_state": {"method": "r²SCAN", "program": "dft", "energy_above_hull_meV_per_atom": 50, "magnetic_order": "none"}, "notes_on_the_results": {"notes": ["By Löwdin's projections in the DFT code, Au1's d orbitals hold 9.73 electrons, and dxy + dx²−y² − (dxz + dyz)/2 − dz² is −0.03, with z along the axis of Vzz; Au2's d orbitals hold 9.73 electrons, and dxy + dx²−y² − (dxz + dyz)/2 − dz² is −0.02, with z along the axis of Vzz. These counts move charge from anions to cations, so they compare only between sites with like neighbours, and to about 0.03 electron. A positive imbalance makes Vzz more positive, but uneven p orbitals, which aren't counted, often outweigh it.", "The gradient at Au1 and Au2 is less sure than the known error says. Those of linear gold(I) were 11 to 38% too small, and those of square-planar gold(III) up to 1.9 mm/s off, most of all where the measured one is near zero.", "At Ba1, Ba2 and Sb, a coarser mesh of k-points may change the gradient by up to a quarter, or by 0.04 × 10²¹ V/m² where it is small."]}, "run_times": {"this_property": ["r²SCAN single point with electric field gradients (12 atoms, 512 k-points): 2.6 min on 4 vCPUs (Intel Xeon).", "r²SCAN single point with electric field gradients on a coarser k-mesh as a check (12 atoms, 256 k-points): 30 s on 4 vCPUs (Intel Xeon).", "r²SCAN single point (12 atoms, 256 k-points): 19 s on 16 vCPUs (AMD EPYC).", "Together these used 17 vCPU-minutes."]}}